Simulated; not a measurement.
{"formula": "Sr2ScMoO6", "space_group": "P2_1/c", "property": "lattice thermal conductivity", "of": {"temperature_K": 600}, "method": {"name": "the phonons' Boltzmann equation with three-phonon, four-phonon and isotope scattering but none by spins, and wave-like tunnelling between branches, on forces from r²SCAN+U", "program": "The DFT code, phono3py 4.13 and FourPhonon 1.3, with our own scripts for the force constants", "known_error": "Our test against measurement left out runs that failed such a check."}, "notes": ["The crystal is taken as perfectly ordered, and any mixing of its elements on one kind of site, as in a solid solution, would usually lower the conductivity, and greatly if their masses differ widely.", "The forces are those of the ferromagnetic state that was calculated, at 0 K. Heat that the spins carry is left out, and so is their scattering of phonons. That scattering would lower the lattice's part, above all where the spins are disordered. In our test at 300 K, MnF₂, MnO and MnTe, and NiO and Fe₂O₃ with a U, came out at 0.7 to 1.4 times their measured conductivities, but Cr₂O₃ at 3.4 times.", "Wavevectors q are in the reciprocal axes of the conventional cell.", "The remaining notes are on the crystal's structure and ground state.", "The gap in r²SCAN+U may be too narrow, but a U on Mo or W can also open a gap in a crystal that is really a metal.", "r²SCAN+U can choose the wrong magnetic order, or give one to a crystal that really has none.", "A U can give moments to a compound with one d electron that really has none, as it does the metal SrVO₃, and VO₂, whose ions really pair."], "caution": "Some of these results are doubtful; see the notes after them.", "structure": {"cell": {"a": 5.652, "b": 5.655, "c": 9.889, "beta": 125.17}, "sites": [["Sr", "4e", 0.2508, 0.0213, 0.7517], ["Sc", "2a", 0, 0, 0], ["Mo", "2d", 0.5, 0, 0.5], ["O", "4e", 0.2085, 0.2055, 0.4759], ["O", "4e", 0.2591, 0.7212, 0.4725], ["O", "4e", 0.3063, 0.008, 0.255]], "relaxed_in": "r²SCAN+U (U = 2.7 eV on Mo)", "starting_structure": "a calculated one from the Alexandria database"}, "values": {"conductivity_W_per_m_K": null}, "ground_state": {"method": "r²SCAN+U", "program": "dft", "energy_above_hull_meV_per_atom": 0, "magnetic_order": "ferromagnetic"}, "notes_on_the_results": {"notes": ["Those differ slightly, which adds to the error of any difference between the runs, and can by itself fail a check.", "The conductivity isn't settled, since the fitted force constants miss the cubic forces by 31.9%, where the limit is 25%. That is a failure of the fit, which in a magnet or a metal can come of the electrons changing their state as the atoms move.", "The solution itself came to 2.12 W/(m K), as a mean over directions. That and the figures below may be far off, and count as no values. The force constants were fitted to the forces in 70 randomly displaced supercells, with Born charges found by perturbation theory with PBEsol+U, on the crystal as relaxed in that, with a U of 4.38 eV on Mo.", "By direction, the solution came to 2.09 W/(m K) along a, 2.17 along b and 2.17 along c, and its principal values are 2.03, 2.17 and 2.17. The lowest lies 6° from the normal to b and c.", "The heat capacity is 3.02 MJ/(m³ K). In displacements as large as classical thermal motion's, the cubic forces are 22% of the harmonic ones. The strongest bonds set that figure, which says little of a loosely held atom. Over all the modes, most of which carry little heat, the phonons' widths are on average 6.5% of their frequencies. Four-phonon collisions make 14% of the scattering of those that carry the heat.", "Half of the heat is carried by phonons below 70 cm⁻¹, and nine tenths below 357, in a spectrum that reaches 807. Half is carried by free paths of over 7.5 nm, in modes that hold 0.62% of the heat capacity. Half is carried by phonons that are faster than 3.1 km/s, and half by those that live longer than 2.4 ps. These medians follow whichever modes still carry the heat, so more scattering can raise them.", "By frequency, in steps of 50 cm⁻¹ from zero, the shares of the heat are 25, 40, 5, 9, 3, 3, 4, 5 and 2%, with 4% above 450. By branch, counted from the lowest at each wavevector, the first 6 carry 20, 20, 21, 1, 2 and 1%, and the other 54 together 35%.", "These are the 8 modes with the largest shares of the heat on this mesh of 405 wavevectors, each with its number of equivalent wavevectors, its frequency, speed and lifetime, and their joint share: branch 3 at q = (1/9, 0, −1/45), ×2, 52 cm⁻¹, 6.7 km/s, 9.2 ps, 4.6%; branch 3 at q = (1/9, 0, −2/9), ×2, 57 cm⁻¹, 6.9 km/s, 8.0 ps, 4.4%; branch 3 at q = (0, 1/9, 0), ×2, 45 cm⁻¹, 6.5 km/s, 6.9 ps, 2.9%; branch 2 at q = (0, 0, 1/5), ×2, 34 cm⁻¹, 4.0 km/s, 13 ps, 2.4%; branch 3 at q = (0, 1/9, 1/5), ×4, 70 cm⁻¹, 6.0 km/s, 3.5 ps, 2.4%; branch 1 at q = (0, 1/9, 0), ×2, 25 cm⁻¹, 3.7 km/s, 15 ps, 2.1%; branch 1 at q = (1/9, 1/9, −2/9), ×4, 35 cm⁻¹, 3.4 km/s, 8.0 ps, 1.8%; branch 2 at q = (0, 1/9, 1/5), ×4, 44 cm⁻¹, 3.9 km/s, 5.9 ps, 1.7%. The modes nearest Γ also stand for the longer waves that the mesh misses, so their shares, and those of the lowest frequencies, depend on the mesh.", "It would be 11% higher without four-phonon scattering, the same with one isotope of each element, and the same by relaxation times, which treat every collision as resisting the flow. Tunnelling between modes gives 38% of it, or 0.81 W/(m K), which is left out of the shares of the heat above. Our own correction for the longest sound waves, which phono3py's mesh samples poorly, gives 10% of the conductivity. In grains of 100 nm, whose walls scatter every phonon, it is 1.93 W/(m K), or 91% as much. That includes 0.82 W/(m K) of tunnelling, which was calculated again with the walls' scattering added to the modes' widths. Of the heat in those grains, tunnelling aside, half is carried below 77 cm⁻¹ and nine tenths below 373, and the lowest three branches carry 55%. With tunnelling, the conductivity within such a grain is 1.90 W/(m K) along a, 2.00 along b and 1.96 along c. Tunnelling isn't calculated again for the mean values without four-phonon scattering and with one isotope of each element, but is held at 0.81 W/(m K).", "By the fitted force constants, the lowest optical mode at Γ is 92 cm⁻¹, with 88% of its kinetic energy on Sr and 12% on O; and the lowest mode of the waves that double the cell, at q = (0, 0, 1/2), is 70 cm⁻¹, moving the atoms mostly along b, with 65% of its kinetic energy on Sr, 15% on Mo and 13% on O. A mode can be low because its atoms are heavy, so these shares needn't show which atom is held most loosely.", "At 600 K its phonons are strongly damped. Heat then also shifts their frequencies, which is left out, and can change the value by a third or more.", "A separate calculation of its harmonic spectrum, by frozen waves, found no imaginary mode at its own wavevectors."]}, "run_times": {"this_property": ["Drawing of randomly displaced supercells: 2 s on 4 vCPUs (AMD EPYC).", "r²SCAN+U single point, 73 runs (spin-polarised): from 29 s (60 atoms, 2×2×2 k-mesh) to 6.6 min (100 atoms, 2×2×2 k-mesh) on 16 vCPUs (AMD EPYC), summing to 1.7 h.", "r²SCAN+U single point, with its SCF unconverged (80 atoms, 2×2×2 k-mesh, spin-polarised): 11 min on 16 vCPUs (AMD EPYC).", "r²SCAN+U single point (80 atoms, 2×2×2 k-mesh, spin-polarised): 15 min on 32 vCPUs (AMD EPYC).", "PBEsol+U single point, 4 runs (20 atoms, spin-polarised): from 12 s to 15 s (both of those: 36 k-points) on 4 vCPUs (AMD EPYC), summing to 52 s.", "PBEsol+U single point, 2 runs (20 atoms, spin-polarised): 14 s (150 k-points) and 19 s (192 k-points) on 16 vCPUs (AMD EPYC).", "PBEsol+U search for the lowest filling of the orbitals, 2 runs (20 atoms, 12 k-points, spin-polarised, light settings): 14 s to 2.4 min each on 4 vCPUs (AMD EPYC).", "PBEsol+U relaxation (20 atoms, 72 k-points, spin-polarised, 8 steps): 25 s on 16 vCPUs (AMD EPYC).", "PBEsol+U single point with band energies, 3 runs (20 atoms, 150 k-points, spin-polarised): from 15 s (bands at 10 k-points) to 30 s (bands at 166 k-points) on 16 vCPUs (AMD EPYC), summing to 65 s.", "PBEsol+U DFPT permittivity and Born charges with their ground state (20 atoms, 150 k-points, further k-points of its own for the field's response, spin-polarised): 2.8 min on 16 vCPUs (AMD EPYC).", "phono3py and FourPhonon, phonon Boltzmann transport with three-phonon scattering and randomly sampled four-phonon processes, after a fit of force constants to given forces (20 atoms, 405 three-phonon q-points): 7.0 min on 16 vCPUs (AMD EPYC).", "Together these used 42 vCPU-hours."]}}